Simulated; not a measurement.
{"formula": "Ca3Si4", "space_group": "Immm", "property": "relaxed structure and formation energy", "method": {"name": "r²SCAN", "program": "dft", "known_error": "On alloys and other crystals with few anions or none in our tests, it missed measured formation enthalpies by 0.05 eV per atom and volumes by 1.5% on average. Its competing phases and elements may have used any of our builds. Put on one zero, their energies agreed within 0.13 meV per atom in nine of ten, but about one magnetic run in fifty ended in another state."}, "notes": ["A learned potential took the relaxation's first steps, and DFT finished it. No distortion of lower symmetry was looked for, except any that an order of spins or orbitals brings, so the crystal may be unstable against one.", "The hull is built from a list of measured and predicted phases of these elements, in the same method. Most of those were relaxed by a learned potential and then loosely by DFT, which in a few left the potential's cell as it was.", "The states at the Fermi level are averaged over about 0.1 eV.", "A label such as Ca1 counts that element's sites, in the structure's order.", "The formation energy is relative to fcc Ca and diamond Si."], "structure": {"cell": {"a": 3.89, "b": 4.502, "c": 17.836}, "sites": [["Ca", "2a", 0, 0, 0], ["Ca", "4j", 0.5, 0, 0.1839], ["Si", "4i", 0, 0, 0.4334], ["Si", "4j", 0.5, 0, 0.3569]], "relaxed_in": "r²SCAN", "before_relaxation": {"source": "a guess, made by putting other elements into a known structure and scaling its cell", "space_group": "Immm", "cell": {"a": 3.855, "b": 4.59, "c": 17.849}, "sites": [["Ca", "2a", 0, 0, 0], ["Ca", "4j", 0.5, 0, 0.1834], ["Si", "4i", 0, 0, 0.4349], ["Si", "4j", 0.5, 0, 0.3623]]}}, "values": {"formation_energy_eV_per_atom": -0.508, "energy_above_hull_meV_per_atom": 26, "cohesive_energy_eV_per_atom": 4.07, "band_gap_eV": 0.0, "states_at_fermi_level_per_eV_per_atom": 0.47, "unenhanced_sommerfeld_coefficient_mJ_per_K2_per_mol_of_atoms": 1.1, "density_g_per_cm3": 2.47, "volume_Å3_per_atom": 22.31, "magnetic_order": "none", "dimensions_of_bonding": 3, "is_polar": false, "nearest_neighbours_Å": {"Si–Si": 2.38, "Ca–Si": 3.06}, "neighbours": {"Ca1": "12 Si (8 at 3.20 and 4 at 3.40 Å) and 6 Ca (4 at 3.81 and 2 at 3.89 Å)", "Ca2": "7 Si (4 at 3.06, 2 at 3.07 and 1 at 3.08 Å) and 8 Ca (4 at 3.80, 2 at 3.81 and 2 at 3.89 Å)", "Si1": "3 Si at 2.38 Å and 6 Ca (2 at 3.07 and 4 at 3.20 Å)", "Si2": "2 Si at 2.38 Å (110° apart) and 7 Ca (4 at 3.06, 1 at 3.08 and 2 at 3.40 Å)"}, "lowest_mixture_of_other_formulas": [{"formula": "CaSi", "space_group": "Cmcm", "share_of_atoms": 0.571, "formation_energy_eV_per_atom": -0.609, "structure_is_from": "the Materials Project"}, {"formula": "CaSi2", "space_group": "R-3m", "share_of_atoms": 0.429, "formation_energy_eV_per_atom": -0.431, "structure_is_from": "the Materials Project"}], "energy_above_that_mixture_meV_per_atom": 25}, "measured": ["Measured on Ca3Si4 (P63/m): band gap 0.63 eV (indirect; film composition close to Ca3Si4).", "Measured on Ca3Si4 (P63/m): formation enthalpy -284.2 kJ/mol (powder, 298 K, Knudsen effusion mass spectrometry and microbalance).", "Measured on Ca3Si4 (P63/m): formation enthalpy -284.2 kJ/mol, or -0.4208 eV/atom (powder, 298 K, Knudsen effusion mass spectrometry and microbalance).", "Measured on Ca3Si4 (P63/m): formation enthalpy -0.4208 eV/atom (powder, 298 K, Knudsen effusion mass spectrometry and microbalance)."], "notes_on_the_results": {"notes": ["The crystal lies 26 meV per atom above another structure of this formula, one from the Materials Project in space group P6_3/m. That structure has a formation energy of −0.534 eV per atom and 22.3 Å³ per atom, and is listed with 42 atoms in its primitive cell. On its own mesh of k-points, that structure's gap is 0.5 eV in r²SCAN (a full calculation, which looks between those k-points, may find it up to 1 eV narrower, or closed).", "No lower state came from starting with parallel or opposed spins. The first, coarse run had moments, which died in the relaxation."]}, "run_times": {"relaxation_and_ground_state": ["The learned potential PET-MAD, first guess at the structure, which DFT may not use (7 atoms): 18 s on 4 vCPUs (Intel Xeon).", "r²SCAN single point, 8 runs: from 6 s (7 atoms, 200 k-points, light settings) to 22 s (14 atoms, 96 k-points, spin-polarised, light settings) on 4 vCPUs, summing to 91 s.", "r²SCAN single point, 3 runs (14 atoms, 100 k-points, spin-polarised, light settings): 7 to 8 s each on 16 vCPUs (AMD EPYC), summing to 22 s.", "r²SCAN relaxation (7 atoms, 336 k-points, spin-polarised, 5 steps): 12 s on 16 vCPUs (AMD EPYC).", "r²SCAN single point with band energies (7 atoms, 320 k-points, bands at 282 k-points): 6 s on 16 vCPUs (AMD EPYC).", "Together these used 18 vCPU-minutes."]}}